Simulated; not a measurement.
{"formula": "BaTb2S4", "space_group": "Pnma", "property": "point defect", "of": {"defect": "interstitial H"}, "method": {"name": "DD-RSH-CAM supercell at one k-point, with the atoms held where r²SCAN+rVV10 left them after a search in PBEsol, and corrected for its size", "program": "VASP 6.6.1, with our DFT code for the band gap and the permittivities, and pydefect 0.10.1 for the correction", "known_error": "Hydrogen's levels were 0.13 eV from measured ones on average in eight semiconductors."}, "notes": ["Charges from +1 to −1 were calculated, in a supercell of 84 atoms whose images lie 12.1 Å apart. There, at one mean-value k-point, away from Γ, VASP relaxed eleven defect structures with PBEsol, and then, with r²SCAN+rVV10, the best at each charge that the defect held. A relaxation stops, often at its first step in the second functional, once it is predicted to gain under 4 meV more in the first or 8 meV in the second, and that gain is counted. One that runs out of steps may have up to 50 meV left. The size correction (after Kumagai and Oba) uses a static permittivity of 13.7 to 15.5 by axis.", "Only its likeliest places were calculated, so a lower one may have been missed. Only the nearest neighbours are listed, so longer bonds may be left out.", "The remaining notes are on the crystal's structure and ground state.", "Tb is calculated as trivalent, with its 4f electrons held in the core, so their moment and levels are left out. Its PAW file is pslibrary's, regenerated with an added f projector that was set by agreement with VASP.", "The gap in r²SCAN+rVV10 is usually too narrow, but the 4f levels that are left out, above all Pr's and Tb's, can really lie inside a wide gap, and make the real one narrower still."], "structure": {"cell": {"a": 12.22, "b": 4.044, "c": 14.525}, "sites": [["Ba", "4c", 0.2432, 0.25, 0.1614], ["Tb", "4c", 0.0697, 0.25, 0.392], ["Tb", "4c", 0.0781, 0.25, 0.8979], ["S", "4c", 0.0808, 0.25, 0.5781], ["S", "4c", 0.2916, 0.25, 0.8345], ["S", "4c", 0.3737, 0.25, 0.5229], ["S", "4c", 0.4791, 0.25, 0.2827]], "relaxed_in": "r²SCAN+rVV10", "starting_structure": "a calculated one from the Materials Project"}, "values": {"host_band_gap_eV": 3.04, "stable_charges": [1, -1], "transition_levels": [{"charges": "+1/-1", "above_valence_band_eV": 2.28, "below_conduction_band_eV": 0.76}]}, "ground_state": {"method": "r²SCAN+rVV10", "program": "our DFT code", "energy_above_hull_meV_per_atom": 0, "magnetic_order_without_4f_moments": "none"}, "notes_on_the_results": {"notes": ["VASP then ran DD-RSH-CAM on three of the defect's structures and on the perfect cell, with the atoms held. Those are the states that were stable in r²SCAN or might become so, and the hybrid hasn't tested any other charge. The valence-band top is the perfect cell's highest level, moved by r²SCAN's step from its k-point to the true top, and the gap of 3.0 eV is DD-RSH-CAM's by our DFT code. The 4f electrons of Tb are held in the core, so any band edge, level or trapping that they would bring is left out. DD-RSH-CAM's share of exact exchange falls from 100% at short range to 18% at long range, which is the inverse of the crystal's electronic permittivity, and is half way between at 0.4 Å.", "As the Fermi level rises through the gap, the defect's charge goes from +1 to −1. (+1/−1) lies 2.28 eV above the valence-band top and 0.76 eV below the conduction-band bottom. It takes more than one electron at once (negative U), and there the charge 0 lies 0.72 eV higher by a hydrogen-like estimate.", "Counting from the valence-band top, the study from r²SCAN+rVV10's energies, in HSE06's gap of 2.6 eV, has (+1/−1) at 1.87 eV. That puts (+1/−1) 0.71 eV below HSE06's conduction-band bottom.", "At a charge of +1, it has 1 S at 1.37 Å. At a charge of −1, it has 2 Tb at 2.18 Å and 1 S at 2.63 Å."]}, "run_times": {"this_property": ["Our DFT code, r²SCAN DFPT permittivity and Born charges with their ground state (28 atoms, 24 k-points, 160-point k-mesh for the field's response in a reduced basis): 13 min on 16 vCPUs (AMD EPYC).", "Our DFT code, RPA@r²SCAN dielectric matrix at one q-point with its ground state (28 atoms, 2 k-points, 2,995 empty bands, 100 eV screening cutoff): 4.3 min on 16 vCPUs (Intel Xeon).", "Our DFT code, DD-RSH-CAM single point (28 atoms, 12 k-points): 2.9 min on 32 vCPUs (Intel Xeon).", "Our DFT code, r²SCAN single point (28 atoms, 12 k-points): 29 s on 4 vCPUs (Intel Xeon).", "Our DFT code, r²SCAN single point (28 atoms, 81 k-points): 12 s on 16 vCPUs (Intel Xeon).", "Our DFT code, r²SCAN single point with band energies (28 atoms, 12 k-points, bands at 45 k-points): 22 s on 16 vCPUs (Intel Xeon).", "Our DFT code, r²SCAN single point with band energies, 2 runs (28 atoms, bands at 4 k-points): 35 s (24 k-points) and 40 s (12 k-points) on 4 vCPUs (Intel Xeon).", "Our DFT code, HSE06 single point (28 atoms, 12 k-points): 2.6 min on 32 vCPUs (Intel Xeon).", "Our DFT code, r²SCAN DFPT Γ-point phonons, permittivity and Born charges with their ground state (28 atoms, 24 k-points, 160-point k-mesh for the field's response in a reduced basis): 34 min on 16 vCPUs (Intel Xeon).", "pydefect, finite-size charge corrections, 13 runs: 2 to 3 s each on 4 vCPUs (AMD EPYC), summing to 35 s.", "Its runs, timed or not, include those on the perfect crystal, and the semilocal search for the defect's structures."]}}